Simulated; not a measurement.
{"formula": "Ba2AgBi", "space_group": "Fm-3m", "property": "dielectric response", "method": {"name": "r²SCAN perturbation theory for the field, and r²SCAN+rVV10 finite displacements for the vibrations, at 0 K", "program": "dft"}, "notes": ["The indices and the reflectance, at normal incidence, hold well below the gap and above the vibrations, and the polarisability is by Clausius and Mossotti's relation.", "The listed frequencies are harmonic, at Γ and transverse, with each degenerate set given once. Stability away from Γ wasn't calculated."], "caution": "Some of these results are doubtful; see the notes after them.", "structure": {"cell": {"a": 8.346}, "sites": [["Ba", "8c", 0.25, 0.25, 0.25], ["Ag", "4a", 0, 0, 0], ["Bi", "4b", 0.5, 0.5, 0.5]], "relaxed_in": "r²SCAN+rVV10", "starting_structure": "a calculated one from the Alexandria database"}, "values": {"static_permittivity": 38.2, "electronic_permittivity": 25.7, "ionic_permittivity": 12.5, "refractive_index": 5.07, "principal_refractive_indices": [5.066, 5.066, 5.066], "birefringence": 0.0, "reflectance_below_the_gap": 0.449, "electronic_polarisability_Å3_per_formula_unit": 30.9, "static_permittivity_tensor": [[38.2, 0, 0], [0, 38.2, 0], [0, 0, 38.2]], "electronic_permittivity_tensor": [[25.7, 0, 0], [0, 25.7, 0], [0, 0, 25.7]], "born_charges_e": [{"site": "Ba", "mean": 2.9}, {"site": "Ag", "mean": -0.66}, {"site": "Bi", "mean": -5.14}], "infrared_active_frequencies_cm-1": [53, 83], "permittivity_that_each_adds": [0.11, 12.4], "other_optical_frequencies_cm-1": [85], "highest_polar_longitudinal_frequency_cm-1": 101}, "ground_state": {"method": "r²SCAN+rVV10", "program": "dft", "energy_above_hull_meV_per_atom": 48, "magnetic_order": "none"}, "notes_on_the_results": {"notes": ["The least direct gap is only 0.69 eV in r²SCAN+rVV10, whose gaps are usually too narrow, and spin–orbit coupling is left out, so the electronic permittivity and the figures that follow from it may be far off.", "Of the 12.5 that the ions add to the mean permittivity, 12.4 comes from the vibration at 83 cm⁻¹ (kinetic energy 50% Ba and 47% Bi). The lowest vibration that adds 0.1 or more is at 53 cm⁻¹ (79% Ag and 18% Bi), and adds 0.11. The polar vibrations' mean frequency, weighted by what each adds and taken over inverse squares, is 82 cm⁻¹.", "The lowest optical vibration's kinetic energy is 79% Ag and 18% Bi, and the highest one's 100% Ba.", "The structure's symmetry forbids piezoelectricity.", "The remaining notes are on the crystal's structure and ground state.", "In r²SCAN+rVV10, a gap as narrow as this crystal's is often half the real one, or less."], "on_the_method": {"known_error": "In our tests against measurements, in r²SCAN, electronic permittivities over 5, in transition metals' compounds, were typically 16% too high (12 crystals), and static ones from 20 to 40 were 16% off (20, mostly measured at room temperature)."}}, "run_times": {"this_property": ["r²SCAN+rVV10 finite-difference Γ-point phonons with their ground state (4 atoms, 7×7×7 k-mesh): 39 s on 16 vCPUs (Intel Xeon).", "r²SCAN DFPT permittivity and Born charges with their ground state (4 atoms, 7×7×7 k-mesh, 11×11×11 k-mesh for the density and further k-points of its own for the field's response): 56 s on 4 vCPUs (Intel Xeon 6975P-C).", "Together these used 14 vCPU-minutes."]}}